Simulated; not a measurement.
{"formula": "SrHfSi2O7", "space_group": "C2", "property": "second-order optical susceptibility", "method": {"name": "r²SCAN perturbation theory to third order, for the electrons at low frequency with the ions held", "program": "The DFT code, with our own scripts for the figures over directions", "known_error": "In our tests on 17 crystals with gaps over 1.5 eV in r²SCAN, a main entry was typically 15% from the one measured with infrared light and at worst 3 times it, in NaNO₂, and small entries were far rougher."}, "notes": ["The response has local fields but no excitons, and keeps r²SCAN's own gap, which is about 5.7 eV on its k-mesh, though a mesh can miss the band edges.", "d is half of χ⁽²⁾, in Voigt's notation with x along a, y along b and z normal to both. Symmetry, and Kleinman's at low frequency, gives the entries that aren't listed, and all change sign in the inverted crystal.", "A powder's d is Kurtz and Perry's root mean square over orientations, which ignores phase matching. The largest d is a size, without its sign.", "Miller's ratio is the powder's d over the cube of the mean linear susceptibility.", "The values leave out spin–orbit coupling.", "The remaining notes are on the crystal's structure and ground state.", "The gap in r²SCAN is typically 20 to 30% too narrow, by our tests."], "structure": {"cell": {"a": 7.023, "b": 8.707, "c": 4.674, "beta": 100.18}, "sites": [["Sr", "2a", 0, 0, 0], ["Hf", "2a", 0, 0.5993, 0], ["Si", "4c", 0.2095, 0.2749, 0.4256], ["O", "2b", 0, 0.2101, 0.5], ["O", "4c", 0.1361, 0.7794, 0.276], ["O", "4c", 0.1737, 0.436, 0.2461], ["O", "4c", 0.2218, 0.6428, 0.7806]], "relaxed_in": "r²SCAN", "starting_structure": "a calculated one from the Open Quantum Materials Database"}, "values": {"powder_d_pm_per_V": 1.0, "largest_d_with_pump_and_harmonic_polarised_alike_pm_per_V": 1.36, "light_polarised_for_that_d": "at θ = 49° from z and φ = 138° from x", "d_pm_per_V": {"d22": -1.23, "d14": -0.98, "d23": 0.52, "d16": 0.18}, "refractive_indices_for_light_polarised": {"at θ = 19° from z and φ = 180° from x": 1.741, "along b": 1.774, "at θ = 71° from z and φ = 0° from x": 1.788}, "miller_ratio_pm_per_V": 0.104}, "ground_state": {"method": "r²SCAN", "program": "dft", "energy_above_hull_meV_per_atom": 26, "magnetic_order": "none"}, "notes_on_the_results": {"notes": ["The remaining notes are on the crystal's structure and ground state.", "The crystal lies 26 meV per atom above another structure of this formula, one from OQMD in space group P2_1/c."]}, "run_times": {"this_property": ["r²SCAN DFPT Raman tensors and χ⁽²⁾ with their ground state (11 atoms, 36 k-points, 80-point k-mesh for the density and further k-points of its own for the field's response): 64 s on 16 vCPUs (Intel Xeon)."]}}